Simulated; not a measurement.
{"formula": "C19H12N2O2", "space_group": "C222_1", "property": "electric field gradients and quadrupole couplings", "method": {"name": "r²SCAN+rVV10", "program": "dft", "known_error": "In our tests on 74 crystals, 83 quadrupole couplings of various elements lay typically 10% from the measured ones, and within 25% four times in five, though small ones can be far off."}, "notes": ["The gradients are for atoms at rest. Vzz is the tensor's principal value of largest size. A coupling is the size of eQVzz/h, for the isotope's tabulated quadrupole moment Q (Stone, IAEA, INDC(NDS)-0833, 2021). A site's number counts its element's sites in the structure's order.", "Our tests had no ²H, and no ¹⁴N in a molecule. Where water or a CH₃, NH₃ or NH₄ group turns, a measured coupling is an average, and can be far smaller.", "The remaining notes are on the crystal's structure and ground state.", "In a crystal of molecules, the gap in r²SCAN+rVV10 was typically 35 to 45% narrower than by G₀W₀ in our tests."], "caution": "Some of these results are doubtful; see the notes after them.", "structure": {"cell": {"a": 3.772, "b": 22.708, "c": 15.586}, "sites": [["C", "4b", 0, 0.1672, 0.25], ["C", "8c", 0.0067, 0.3173, 0.35], ["C", "8c", 0.0451, 0.366, 0.2042], ["C", "8c", 0.0569, 0.3226, 0.0617], ["C", "8c", 0.1304, 0.2579, 0.325], ["C", "8c", 0.1323, 0.0751, 0.1844], ["C", "8c", 0.1387, 0.1361, 0.181], ["C", "8c", 0.1734, 0.4183, 0.1677], ["C", "8c", 0.1864, 0.3744, 0.0273], ["C", "8c", 0.2527, 0.0777, 0.581], ["H", "8c", 0.0109, 0.2849, 0.0208], ["H", "8c", 0.1441, 0.0371, 0.5555], ["H", "8c", 0.2258, 0.4559, 0.2086], ["H", "8c", 0.2433, 0.0495, 0.1318], ["H", "8c", 0.2435, 0.3767, 0.9592], ["H", "8c", 0.253, 0.1588, 0.1268], ["O", "8c", 0.1884, 0.2712, 0.8739], ["N", "4b", 0, 0.0443, 0.25], ["N", "4b", 0, 0.2306, 0.25]], "relaxed_in": "r²SCAN+rVV10", "starting_structure": "a measured one from the Crystallography Open Database"}, "values": {"sites": {"C1": {"Vzz_1e21_V_per_m2": -3.42, "asymmetry": 0.03}, "C2": {"Vzz_1e21_V_per_m2": 1.71, "asymmetry": 1.0}, "C3": {"Vzz_1e21_V_per_m2": 2.63, "asymmetry": 0.32}, "C4": {"Vzz_1e21_V_per_m2": 3.41, "asymmetry": 0.26}, "C5": {"Vzz_1e21_V_per_m2": 3.35, "asymmetry": 0.92}, "C6": {"Vzz_1e21_V_per_m2": 2.71, "asymmetry": 0.53}, "C7": {"Vzz_1e21_V_per_m2": 2.97, "asymmetry": 0.2}, "C8": {"Vzz_1e21_V_per_m2": 3.09, "asymmetry": 0.24}, "C9": {"Vzz_1e21_V_per_m2": 3.01, "asymmetry": 0.12}, "C10": {"Vzz_1e21_V_per_m2": 3.19, "asymmetry": 0.24}, "H1": {"Vzz_1e21_V_per_m2": 2.83, "asymmetry": 0.05, "isotope": "2H", "quadrupole_coupling_size_MHz": 0.196, "highest_NQR_line_MHz": 0.149}, "H2": {"Vzz_1e21_V_per_m2": 2.92, "asymmetry": 0.06, "isotope": "2H", "quadrupole_coupling_size_MHz": 0.202, "highest_NQR_line_MHz": 0.154}, "H3": {"Vzz_1e21_V_per_m2": 2.71, "asymmetry": 0.07, "isotope": "2H", "quadrupole_coupling_size_MHz": 0.187, "highest_NQR_line_MHz": 0.144}, "H4": {"Vzz_1e21_V_per_m2": 2.81, "asymmetry": 0.07, "isotope": "2H", "quadrupole_coupling_size_MHz": 0.194, "highest_NQR_line_MHz": 0.149}, "H5": {"Vzz_1e21_V_per_m2": 2.88, "asymmetry": 0.05, "isotope": "2H", "quadrupole_coupling_size_MHz": 0.199, "highest_NQR_line_MHz": 0.152}, "H6": {"Vzz_1e21_V_per_m2": 2.86, "asymmetry": 0.08, "isotope": "2H", "quadrupole_coupling_size_MHz": 0.198, "highest_NQR_line_MHz": 0.152}, "O": {"Vzz_1e21_V_per_m2": -16.5, "asymmetry": 0.11, "isotope": "17O", "quadrupole_coupling_size_MHz": 10.2, "highest_NQR_line_MHz": 3.05}, "N1": {"Vzz_1e21_V_per_m2": -9.8, "asymmetry": 0.32, "Vzz_axis": "along b", "isotope": "14N", "quadrupole_coupling_size_MHz": 4.84, "highest_NQR_line_MHz": 4.02}, "N2": {"Vzz_1e21_V_per_m2": -8.0, "asymmetry": 0.11, "Vzz_axis": "at 88° to its shortest bond (to C)", "isotope": "14N", "quadrupole_coupling_size_MHz": 3.96, "highest_NQR_line_MHz": 3.08}}}, "ground_state": {"method": "r²SCAN+rVV10", "program": "dft", "energy_above_hull_meV_per_atom": 230, "magnetic_order": "none"}, "notes_on_the_results": {"notes": ["By Löwdin's projections, N1's p orbital along the axis of Vzz holds 1.61 electrons, and the two across it 1.14 each on average; N2's p orbital along the axis of Vzz holds 1.56 electrons, and the two across it 1.19 each on average. These counts move charge from anions to cations, so they compare only between sites with like neighbours, and to about 0.03 electron. In our tests such counts followed large changes of a gradient, but not always those of about 10%.", "Where the asymmetry is near 1, Vzz's sign and axis say little."]}, "run_times": {"this_property": ["r²SCAN+rVV10 single point with electric field gradients (70 atoms, 80 k-points): 19 s on 16 vCPUs (AMD EPYC).", "r²SCAN+rVV10 single point (70 atoms, 80 k-points): 40 s on 16 vCPUs (AMD EPYC).", "Together these used 16 vCPU-minutes."]}}